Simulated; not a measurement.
{"formula": "NbCu3", "space_group": "Pmmn", "property": "electric field gradients and quadrupole couplings", "method": {"name": "r²SCAN", "program": "dft", "known_error": "In our tests on 74 crystals, 83 quadrupole couplings of various elements lay typically 10% from the measured ones, and within 25% four times in five, though small ones can be far off."}, "notes": ["The gradients are for atoms at rest. Vzz is the tensor's principal value of largest size. A coupling is the size of eQVzz/h, for the isotope's tabulated quadrupole moment Q (Stone, IAEA, INDC(NDS)-0833, 2021). A site's number counts its element's sites in the structure's order."], "caution": "Some of these results are doubtful; see the notes after them.", "structure": {"origin_choice": 2, "cell": {"a": 4.272, "b": 5.684, "c": 4.321}, "sites": [["Nb", "2a", 0.25, 0.25, 0.1852], ["Cu", "2b", 0.25, 0.75, 0.1991], ["Cu", "4e", 0.25, 0.5026, 0.6828]], "relaxed_in": "r²SCAN", "starting_structure": "a calculated one from the Alexandria database"}, "values": {"sites": {"Nb": {"Vzz_1e21_V_per_m2": -4.3, "asymmetry": 0.91, "isotope": "93Nb", "quadrupole_coupling_size_MHz": 33.2, "highest_NQR_line_MHz": 5.15}, "Cu1": {"Vzz_1e21_V_per_m2": -3.5, "asymmetry": 0.06, "Vzz_axis": "along b", "isotope": "63Cu", "quadrupole_coupling_size_MHz": 18.6, "highest_NQR_line_MHz": 9.32}, "Cu2": {"Vzz_1e21_V_per_m2": 1.86, "asymmetry": 0.14, "Vzz_axis": "along its bonds to Cu and Nb", "isotope": "63Cu", "quadrupole_coupling_size_MHz": 9.89, "highest_NQR_line_MHz": 4.96}}}, "ground_state": {"method": "r²SCAN", "program": "dft", "energy_above_hull_meV_per_atom": 94, "magnetic_order": "none"}, "notes_on_the_results": {"notes": ["By Löwdin's projections, Cu1's d orbitals hold 9.69 electrons, and dxy + dx²−y² − (dxz + dyz)/2 − dz² is −0.02, with z along the axis of Vzz; Cu2's d orbitals hold 9.65 electrons, and dxy + dx²−y² − (dxz + dyz)/2 − dz² is +0.03, with z along the axis of Vzz. These counts move charge from anions to cations, so they compare only between sites with like neighbours, and to about 0.03 electron. A positive imbalance makes Vzz more positive, but uneven p orbitals, which aren't counted, often outweigh it.", "At Nb, a coarser mesh of k-points may change the gradient by up to a quarter, or by 0.04 × 10²¹ V/m² where it is small.", "Where the asymmetry is near 1, Vzz's sign and axis say little."]}, "run_times": {"this_property": ["r²SCAN single point with electric field gradients, 2 runs (8 atoms): 24 s (1,760 k-points) and 32 s (3,840 k-points) on 16 vCPUs (Intel Xeon).", "r²SCAN single point (8 atoms, 768 k-points): 53 s on 4 vCPUs (Intel Xeon).", "Together these used 18 vCPU-minutes."]}}